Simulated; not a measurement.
{"property": "binding of a point defect to a dislocation", "host": "Ge", "host_structure": "diamond-cubic", "dislocation": "Lomer edge dislocation", "burgers_vector": "1/2⟨110⟩, 4.02 Å long", "line": "⟨110⟩", "glide_plane": "{001}", "form": "5/7 ring (rings as seen along the line)", "defect": "In in place of Ge", "series": ["Substitutes for Ge, and its vacancy, at the Lomer edge dislocation in Ge, by defect", "In in place of Ge at the dislocations of Ge, by dislocation", "Substitutional In at the Lomer edge dislocation in diamond-cubic elements, by host"], "definition": "The defect's energy in the perfect crystal less that at its best place found at the core, each over the same cell without it, so that a positive value means attraction. The defect is defined by the atoms added and removed, and may take any shape. The main value has the Fermi level 12% of the way up each method's own gap, which is about as near to the middle as the clean cores stay neutral in HSE06, and on each side the charge that HSE06 makes stable there, among those found. The cores' own bands keep their filling.", "cell": "A periodic cell of 560 atoms, 16.1 Å long along the line, has two straight dislocations of opposite sign. Each lies 20 Å from the nearest other, and the cell was strained to cancel its mean stress, except along the line. One dislocation takes the defect.", "method": "Plane-wave PAW DFT in our DFT code, at 0 K, with no vibrations or spin–orbit coupling. Every run has a cutoff of 330 eV (the middle of its fade, and below the program's default for many elements), with our DFT code's larger frozen core for Ge, and Gaussian smearing of 0.01 eV. r²SCAN relaxed the structures, at its own lattice. The values in HSE06 and a dielectric-dependent r²SCAN hybrid (5.6% exact exchange, which is 1/ε∞ in r²SCAN) are single points on those. Each supercell's energy follows our DFT code's search for lower electronic states, magnetic ones included. The reference is a perfect supercell of 576 atoms with the same length along the line. Forces are under 0.02 eV/Å, at the k-point (¼, ¼, ¼). Charged cells have Kumagai and Oba's correction, with r²SCAN's static permittivity (a mean of 17.7), and the two cells are aligned by the potential at the atoms farthest from the cores. A charge counts only where our own test finds its carriers bound to the defect, and not spread through the cell or along a core. A carrier that only a hybrid's own relaxation would trap is missed.", "search": "At the core the learned potential PET-MAD made 60 relaxations, from unlike sites and from random leaps. At each charge of the main search another learned potential relaxed 40 starts. DFT relaxed 9 structures: the lowest of those and some sites picked for their strain or bonding, and at other charges its own lowest and some with a bond opened. The perfect crystal was searched likewise, with 3 in DFT.", "known_errors": "This kind of calculation missed its small check against measurements. In Si, r²SCAN binds neutral O 44% and neutral B 90% more strongly than measured, and neutral Au 53% more weakly, though measurements average over sites. A weaker check of sites, mostly against images of nitride alloys, passed with 9 of 10: in eight cases in GaN, AlN and diamond (four from one experiment) r²SCAN puts the solute on the observed side of the core, as its size alone would, and in GaN it picks the dislocation that gathers more Al, but not the one that gathers more Mg. Binding energies in other hosts, and the charge levels, are unchecked. In 15 repeats, a cell with 1.8 times the atoms changed r²SCAN's binding by 0.025 eV (3%) on average, and by up to 0.08 eV (20%) for a charged dopant in GaAs. In 5, a longer line changed it by 0.016 eV (1%) on average. In 29 random cases, two searches from different seeds, one twice as wide and neither with exchanges of atoms, gave main values within 0.05 eV in 25. For a vacancy and an interstitial in SiC they differed by 0.6 and 0.7 eV (19 and 66%). In 6 cases the energy at some charge differed by over 0.1 eV, so the other charges and the levels are less sure. On 67 bindings in 14 semiconductors, r²SCAN in VASP differed by 0.024 eV (2%) on average, and at most by 0.18 eV (43%), for Cu in InP. That leaves out five in which VASP ended in another spin state, and those in which it gave no value. In 58 tests of r²SCAN, PBEsol and RPBE on small cells, these settings gave forces within 0.5% of those at 600 eV with the default cores.", "doubts": ["Some of these results are doubtful; see the notes after them."], "charge": {"at_the_core": -1, "in_the_perfect_crystal": -1}, "binding_energy_eV": {"r²SCAN": 1.16, "HSE06": 1.2, "dielectric-dependent r²SCAN hybrid": 1.19}, "agreement": "All find attraction. They span 0.04 eV, or 3% of their mean size.", "by_charge": {"+1": {"r²SCAN at the core": "leaves holes in a band", "r²SCAN in the perfect crystal": "leaves holes in a band"}, "0": {"r²SCAN at the core": "leaves holes in a band", "r²SCAN in the perfect crystal": "leaves holes in a band"}, "−1": {"r²SCAN at the core": "4 Ge at 2.65–2.75 Å, 0.0 μB", "r²SCAN in the perfect crystal": "4 Ge at 2.56 Å, 0.0 μB", "binding_eV": {"r²SCAN": 1.16, "HSE06": 1.2}}}, "charge_levels": {"about": "Transitions between the charges that count, in eV above the perfect crystal's valence edge, so with no shallow, hydrogen-like ones. HSE06 has only the charges that r²SCAN makes stable in or near its gap, at the core or in the crystal. The core's are given only within the window in which the clean core stays neutral, as judged by the clean array's bands and by opening a bond to trap two carriers.", "HSE06": {"crystal's_gap": 0.77, "in_the_perfect_crystal": "none found", "window": [0.05, 0.14], "at_the_core": "none found", "binding_eV_with_the_Fermi_level_at_the_window's_ends": [1.2, 1.2]}}, "by_place": {"about": "r²SCAN's binding at each unlike place that it relaxed, with the charge −1 there and in the perfect crystal. ", "columns": ["x from the core's middle (Å)", "y", "the clean site's volume (% over the crystal's)", "nearest atoms", "binding (eV)"], "rows": [[0.0, -2.8, 22.3, "4 Ge at 2.65–2.75 Å", 1.16], [0.0, -4.4, 10.2, "4 Ge at 2.64–2.66 Å", 0.77], [-2.3, -1.7, 11.6, "4 Ge at 2.61–2.72 Å", 0.62], [10.1, -7.6, 0.1, "4 Ge at 2.55–2.58 Å", 0.04, "between the dislocations"], [0.0, 4.6, -10.7, "4 Ge at 2.50–2.53 Å", -0.94]]}, "structures_in_r²SCAN": {"about": "Of the main states. Atoms are given in Å from the guest, with z along the line, and at the core y normal to {001}. The crystal's nearest neighbours are 2.46 Å apart. A Löwdin charge depends on its basis, and suits only a comparison of the two places.", "clean_core": {"period_ang": 4.02, "in_8.03_ang_of_line": {"rings_of_3_4_5_or_7_atoms": {"5": 4, "7": 4}, "atoms_without_their_four_usual_neighbours": {}}, "shortest_and_longest_bonds_ang": {"Ge–Ge": [2.37, 2.69]}, "least_and_greatest_bond_angle_deg": [97, 129]}, "at_the_core": {"ang_from_the_core's_middle": 2.8, "side": "away from the extra half-plane (stretched)", "clean_site's_Voronoi_volume_percent_over_the_crystal's": 22.3, "clean_site's_neighbours": {"Ge": 4}, "electron's_potential_energy_at_the_clean_site_over_the_far_atoms'_eV": -0.31, "nearest_atoms": "4 Ge at 2.65–2.75 Å", "ang_off_its_site": 0.1, "host_atoms_that_moved_over_0.3_bonds": 0, "Lowdin_charge_e": 0.09, "moment_added_to_the_cell_muB": 0.0, "charge_correction_eV": 0.04, "atoms": ["In 0.00 0.00 0.00", "Ge -0.01 -1.68 2.05", "Ge -0.01 -1.68 -2.05", "Ge 2.46 1.23 -0.01", "Ge -2.46 1.23 0.00", "Ge 0.00 -0.13 4.03", "Ge 0.00 -0.13 -4.03", "Ge 2.04 -3.18 2.03", "Ge 2.04 -3.18 -2.04", "Ge -2.05 -3.18 -2.03", "Ge -2.05 -3.18 2.03", "Ge 2.83 2.61 2.00", "Ge -2.84 2.61 -2.01", "Ge 2.83 2.61 -2.02", "Ge -2.84 2.61 2.01", "Ge 4.37 -0.33 -0.01", "Ge -4.38 -0.33 0.00"]}, "in_the_perfect_crystal": {"nearest_atoms": "4 Ge at 2.56 Å", "ang_off_its_site": 0.0, "host_atoms_that_moved_over_0.3_bonds": 0, "Lowdin_charge_e": 0.05, "moment_added_to_the_cell_muB": 0.0, "charge_correction_eV": 0.04, "atoms": ["In 0.00 0.00 0.00", "Ge 1.21 -0.86 2.09", "Ge 1.21 -0.86 -2.09", "Ge 0.00 2.56 0.00", "Ge -2.42 -0.86 0.00", "Ge 0.02 -0.01 4.03", "Ge 0.02 -0.01 -4.04", "Ge -3.51 -0.01 2.01", "Ge -2.35 -3.29 0.00", "Ge -1.16 3.32 2.01", "Ge -3.51 -0.01 -2.01", "Ge 2.32 3.32 0.00", "Ge 3.50 -0.01 2.04", "Ge -1.16 3.32 -2.01", "Ge 1.18 -3.29 2.04", "Ge 1.18 -3.29 -2.04", "Ge 3.50 -0.01 -2.04"]}}, "notes_on_the_results": {"doubts": ["In r²SCAN the clean cell would itself take up charge at that Fermi level, so the neutral line isn't the true reference there.", "Our DFT code warned of gap_may_close in HSE06 and the dielectric-dependent r²SCAN hybrid.", "So whatever happens over about 5 Å from a core may owe more to the cell than to a lone dislocation."]}, "run_times": ["r²SCAN relaxation of the host alone in the dipole's cell, with a search for lower electronic states, in our DFT code (560 atoms): 370 s on 32 vCPUs (AMD EPYC).", "a search of a defect's sites and shapes, with the learned potential PET-MAD, 2 runs (560 to 576 atoms): 132 to 394 s each on 16 vCPUs (AMD EPYC, Intel Xeon).", "r²SCAN relaxation of the defect in the dipole's cell, with a search for lower electronic states, in our DFT code, 9 runs (560 atoms): 28 to 59 s each on one H100.", "relaxations with a learned potential, and not DFT, 6 runs (560 to 576 atoms): 3 to 7 s each on one shared H100.", "HSE06 single point of the defect in the dipole's cell, with a search for lower electronic states, in our DFT code (560 atoms): 47 s on one H100.", "HSE06 single point of the host alone in the dipole's cell, with a search for lower electronic states, in our DFT code (560 atoms): 45 s on one H200.", "r²SCAN relaxation of carriers that the clean core traps, in the dipole's cell, with a search for lower electronic states, in our DFT code, 2 runs (560 atoms): 383 to 656 s each on 32 vCPUs (AMD EPYC).", "dielectric-dependent r²SCAN hybrid single point of the defect in the dipole's cell, with a search for lower electronic states, in our DFT code (560 atoms): 62 s on one H100.", "dielectric-dependent r²SCAN hybrid single point of the host alone in the dipole's cell, with a search for lower electronic states, in our DFT code (560 atoms): 55 s on one H200.", "r²SCAN relaxation of the host alone in the perfect supercell, with a search for lower electronic states, in our DFT code (576 atoms): 359 s on 32 vCPUs (AMD EPYC).", "r²SCAN relaxation of the defect in the perfect supercell, with a search for lower electronic states, in our DFT code, 3 runs (576 atoms): 28 to 54 s each on one H100.", "HSE06 single point of the defect in the perfect supercell, with a search for lower electronic states, in our DFT code (576 atoms): 56 s on one H100.", "HSE06 single point of the host alone in the perfect supercell, with a search for lower electronic states, in our DFT code (576 atoms): 46 s on one H200.", "dielectric-dependent r²SCAN hybrid single point of the defect in the perfect supercell, with a search for lower electronic states, in our DFT code (576 atoms): 62 s on one H100.", "dielectric-dependent r²SCAN hybrid single point of the host alone in the perfect supercell, with a search for lower electronic states, in our DFT code (576 atoms): 62 s on one H200."]}